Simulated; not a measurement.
{"formula": "Y3Al5O12", "space_group": "Ia-3d", "property": "the optical frequencies, with the atoms that move in each", "method": {"name": "lattice dynamics at Γ, starting from the crystal as relaxed in SCAN", "program": "VASP 6.6.1", "run_in": "SCAN", "as_run": ["VASP calculated the vibrations at Γ from displacements in SCAN, for the relaxed crystal."], "in_general": "The harmonic frequencies at the zone centre of the primitive cell are calculated in the ground state's own method and magnetic order, for a metal or an insulator. They leave out the longitudinal shift, anharmonicity and the rest of the zone, so they can't show that a crystal is stable. Against 15 or more crystals' measurements, r²SCAN's and HSE06's highest frequency was typically 2 or 3% off, more if soft. Our DFT code gives the force constants, or VASP the forces on displaced atoms, from which our own scripts take them. The scripts impose the crystal's symmetry and the acoustic sum rule, and find the modes."}, "notes": ["VASP calculated the vibrations at Γ from displacements in SCAN, for the relaxed crystal."], "values": {"lowest_optical_vibration_at_Γ_in_cm⁻¹": 123, "highest_vibration_at_Γ_without_the_longitudinal_shift_in_cm⁻¹": 875}, "structure": {"cell": {"a": 11.99}, "sites": [["Y", "24c", 0.125, 0, 0.25], ["Al", "16a", 0, 0, 0], ["Al", "24d", 0.375, 0, 0.25], ["O", "96h", 0.0308, 0.0503, 0.6488]], "relaxed_in": "SCAN", "starting_structure": "a measured one from the Crystallography Open Database"}, "notes_on_the_results": {"notes": ["Optical vibrations at Γ in cm⁻¹, each with the element that has the largest share of its kinetic energy: 123 (×3, 82% Y), 135 (×3, 88% Y), 144 (×3, 94% Y), 144 (×3, 92% Y), 150 (×3, 91% Y), 162 (×2, 68% Y), 164 (×3, 65% Y), 169 (49% Y), 177 (76% Y), 178 (×3, 38% Al), 189 (×3, 70% Y), 219 (×3, 75% Y), 219 (×2, 63% Y), 220 (×3, 38% Al), 221 (×3, 45% Y), 226 (×3, 44% Al), 243 (×3, 49% O), 261 (×2, 39% Al), 262 (×3, 63% O), 263 (×3, 44% Y), 264 (60% O), 282 (×3, 65% Al), 286 (×3, 51% O), 292 (×3, 62% O), 297 (×3, 81% O), 305 (×3, 91% O), 312 (×3, 72% O), 315 (×2, 100% O), 319 (56% O), 331 (×3, 48% Al), 333 (×3, 55% O), 337 (86% O), 339 (×2, 55% Al), 340 (×2, 75% O), 357 (×3, 66% O), 369 (×3, 86% O), 369 (×2, 88% O), 371 (100% O), 372 (×3, 55% O), 376 (×3, 66% O), 382 (×3, 77% O), 391 (×3, 77% O), 392 (×3, 93% O), 396 (85% O), 398 (×3, 62% O), 404 (×2, 81% O), 404 (54% Al), 409 (×3, 93% O), 415 (×3, 80% O), 429 (63% O), 438 (×3, 55% O), 439 (×2, 64% O), 439 (×3, 64% O), 440 (×3, 70% O), 448 (67% O), 448 (×2, 52% O), 454 (×3, 92% O), 458 (×3, 71% Al), 473 (81% Al), 473 (×3, 71% O), 476 (×3, 93% O), 477 (×3, 66% Al), 516 (×3, 90% O), 517 (×3, 54% Al), 520 (69% O), 524 (×2, 89% O), 530 (×2, 82% O), 539 (×2, 82% O), 541 (×3, 93% O), 547 (×3, 96% O), 562 (100% O), 569 (×3, 63% O), 574 (×3, 72% O), 583 (×3, 72% O), 601 (×3, 83% O), 618 (×2, 76% O), 651 (72% O), 695 (×3, 65% O), 707 (×3, 65% O), 707 (×3, 65% O), 711 (×3, 73% O), 720 (×2, 100% O), 735 (×3, 60% O), 735 (×3, 92% O), 737 (×3, 66% O), 761 (×3, 70% O), 761 (×2, 81% O), 766 (99% O), 769 (×2, 63% O), 770 (×2, 54% O), 790 (100% O), 792 (×3, 82% O), 800 (×3, 65% O), 802 (×3, 78% O), 855 (68% O), 868 (×3, 67% O), 875 (59% O). In a polar crystal these are the transverse frequencies.", "Each element's frequency in cm⁻¹, if one of its atoms moved in every primitive cell, all in step, with the other atoms held, as a root mean square over sites and directions: Y 220, Al 497 and O 523. The root mean square of all the frequencies at Γ, with the three acoustic ones as zero, is 483 cm⁻¹."]}, "run_times": {"this_calculation": ["VASP, SCAN forces in one displaced cell for Γ phonons, 16 runs (80 atoms, 3×3×3 k-mesh): 25 to 62 min each on 16 vCPUs, summing to 11 h."]}}